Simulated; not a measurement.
{"guest": "Sn", "face": "Ti₅Si₃(0001)", "about": "Sn in place of Ti, from the face inwards. That bears on whether it gathers at the face of a growing film of Ti5Si3, or is buried in it. The face was cut from the crystal with a = 7.44, c = 5.10 Å, with Si and Ti outermost. In r²SCAN+rVV10 a thinner clean slab has a lower magnetic state, which isn't used.", "method": "Plane-wave PAW DFT in VASP 6.6.1, with its usual datasets at 450 eV. rev-vdW-DF2 made the structures, from the proposals of the learned potential PET-MAD. RPBE, BEEF-vdW and r²SCAN+rVV10 are single points on those, with all lengths scaled to each one's own lattice. The face is an ideal one, in a small cell with no other defect, and energies are electronic unless they say otherwise. The slab is Ti28Si18, 12.8 Å thick with its lowest 16 atoms held, in a cell of 0.48 nm² by 26.3 Å. Its k-mesh is 3×3 for structures and 5×5 for energies, which are extrapolated from a Gaussian smearing of 0.2 eV, and have a dipole correction. The slab's runs have no spin, and each state was tested for a magnet from one start in rev-vdW-DF2. Against rev-vdW-DF2's, lengths are +1.1% in RPBE, +0.2% in BEEF-vdW, +0.0% in r²SCAN+rVV10. The guest is counted from solid α-Sn, and the atom that it replaces from solid Ti, which needn't be in equilibrium with this compound.", "search": "One Ti atom was replaced in each of 4 of its planes, which belong to 2 unlike sublattices. Energies are compared within each. At each site, PET-MAD relaxed 32 starts up to 1.5 Å off the site, and DFT the lowest one or two that stayed within 2.4 Å of it and left the other atoms on theirs. Any structure in which whole planes of the film had slid was set aside, even if lower, since these values are for the unfaulted film. The guest may be lower between the atoms, on top of the face, or where a neighbour has filled the site, none of which is sought here, and nor is any barrier.", "known_errors": ["Our check against measurements, mostly quoted ones, had only lone atoms in pure metals, with no halogen and only two on a lattice site. It added the interstitials' zero-point energies. For the deepest H's energy against the enthalpy of solution in the bulk, in 14 cases (H), rev-vdW-DF2 was off by a mean 0.11 eV (24% of their mean size), and by 21% in the changes between them, which met our mark. The first figure is 42% in RPBE, 52% in BEEF-vdW and 23% in r²SCAN+rVV10. For the face's state against the deepest, beside the enthalpy of segregation, in 15 cases (C, S, Si and H), rev-vdW-DF2 was off by a mean 0.29 eV (23% of their mean size), and by 56% in the changes between them, which missed our mark. The first figure is 25% in RPBE, 25% in BEEF-vdW and 30% in r²SCAN+rVV10. Those on a lattice site were off by 0.70 eV (50%) and 0.75 eV (79%), against measurements that we had marked beforehand as weak.", "In random samples, the differences between a case's states and tops moved by a mean 0.01 eV (1% of their mean size) and at most 0.10 eV, in 174 cases, with two more k-points each way in rev-vdW-DF2. Lone atoms' formation energies then moved by a mean 0.01 eV (1% of their mean size) and at most 0.14 eV, in 171 cases. The Bader charges' grid wasn't tested.", "Our DFT code, a second code with its own datasets, differed on the energies between states and tops by a mean 0.02 eV (1% of their mean size) and at most 0.14 eV, in 122 cases, and in r²SCAN+rVV10 by a mean 0.02 eV (1% of their mean size) and at most 0.15 eV, in 122 cases. It didn't repeat the formation energies.", "On lattice sites, a larger slab moved those differences in rev-vdW-DF2 by a mean 0.11 eV (13% of their mean size) and at most 0.53 eV, in 18 cases, and the formation energies by a mean 0.09 eV (5% of their mean size) and at most 0.59 eV, in 20 cases.", "Between the atoms, a larger slab moved those differences in rev-vdW-DF2 by a mean 0.08 eV (4% of their mean size) and at most 0.37 eV, in 9 cases, and the formation energies by a mean 0.05 eV (4% of their mean size) and at most 0.20 eV, in 9 cases.", "With three times the starts, on the same potential, 1 of 119 states and 1 of 15 tops were new or over 0.05 eV lower."], "sites": [{"site_under_the_outermost_atoms_Å": 0.2, "sublattice": "A", "the_guest_lies": "in the site", "formation_energy_eV": {"rev-vdW-DF2": 0.06, "RPBE": 0.25, "BEEF-vdW": 0.2, "r²SCAN+rVV10": 0.18, "range": "0.19 eV, 110% of their mean size", "signs": "agree"}, "energy_over_that_at_5.1_Å_eV": {"rev-vdW-DF2": -1.97, "RPBE": -1.92, "BEEF-vdW": -1.96, "r²SCAN+rVV10": -2.05, "range": "0.13 eV, 7% of their mean size", "signs": "agree"}, "in_rev-vdW-DF2": {"move_off_the_site_Å": 0.3, "height_over_the_clean_face's_outermost_atoms_Å": 0.02, "nearest_neighbours_Å": {"Si": [2.78, 2.78, 3.05, 3.12], "Ti": [2.9, 2.9, 3.04, 3.04, 3.21, 3.22]}, "bader_charge_e": -0.29, "largest_move_of_a_film_atom_Å": 0.35, "it_and_its_neighbours_Å": "Sn 0.00 0.00 0.02; Si -0.16 2.76 -0.20; Si -0.16 -2.76 -0.20; Ti -2.44 1.55 -0.19; Ti -2.44 -1.55 -0.19; Ti 2.04 1.93 -1.13; Ti 2.04 -1.93 -1.13; Si 1.25 0.00 -2.76; Si 3.11 0.00 0.13; Ti -0.80 1.60 -2.65; Ti -0.80 -1.60 -2.65"}}, {"site_under_the_outermost_atoms_Å": 1.1, "sublattice": "B", "the_guest_lies": "in the site", "formation_energy_eV": {"rev-vdW-DF2": 2.11, "RPBE": 2.23, "BEEF-vdW": 2.27, "r²SCAN+rVV10": 2.33, "range": "0.22 eV, 10% of their mean size", "signs": "agree"}, "energy_over_that_at_3.8_Å_eV": {"rev-vdW-DF2": -0.61, "RPBE": -0.57, "BEEF-vdW": -0.6, "r²SCAN+rVV10": -0.56, "range": "0.05 eV, 9% of their mean size", "signs": "agree"}, "in_rev-vdW-DF2": {"move_off_the_site_Å": 0.32, "height_over_the_clean_face's_outermost_atoms_Å": -0.81, "nearest_neighbours_Å": {"Si": [2.62, 2.62, 2.62, 2.99, 2.99, 2.99], "Ti": [2.94, 2.95, 2.95, 2.95]}, "bader_charge_e": -0.03, "largest_move_of_a_film_atom_Å": 0.21, "it_and_its_neighbours_Å": "Sn 0.00 0.00 -0.81; Si 0.83 2.30 0.14; Si -2.41 -0.44 0.14; Si 1.58 -1.87 0.14; Ti 0.00 0.00 -3.75; Ti 2.83 0.61 -0.23; Ti -0.88 -2.76 -0.23; Ti -1.95 2.14 -0.23; Si -0.81 2.22 -2.64; Si -1.52 -1.81 -2.64; Si 2.33 -0.41 -2.64"}}, {"site_under_the_outermost_atoms_Å": 3.8, "sublattice": "B", "the_guest_lies": "in the site", "formation_energy_eV": {"rev-vdW-DF2": 2.72, "RPBE": 2.8, "BEEF-vdW": 2.86, "r²SCAN+rVV10": 2.9, "range": "0.18 eV, 6% of their mean size", "signs": "agree"}, "in_rev-vdW-DF2": {"move_off_the_site_Å": 0.1, "height_over_the_clean_face's_outermost_atoms_Å": -3.75, "nearest_neighbours_Å": {"Ti": [2.63, 2.7, 3.11, 3.11, 3.11, 3.14, 3.14, 3.14], "Si": [2.72, 2.72, 2.72, 2.78, 2.78, 2.78]}, "bader_charge_e": -0.15, "largest_move_of_a_film_atom_Å": 0.17, "it_and_its_neighbours_Å": "Sn 0.00 0.00 -3.75; Ti 0.00 0.00 -6.38; Ti 0.00 0.00 -1.04; Si -0.78 2.26 -2.45; Si -1.56 -1.81 -2.46; Si 2.35 -0.45 -2.45; Si -2.34 -0.39 -5.19; Si 0.83 2.22 -5.19; Si 1.51 -1.83 -5.19; Ti 1.91 2.13 -2.54; Ti 0.89 -2.72 -2.54; Ti -2.80 0.59 -2.54; Ti 2.78 0.55 -5.09; Ti -1.87 2.14 -5.09; Ti -0.92 -2.69 -5.09"}}, {"site_under_the_outermost_atoms_Å": 5.1, "sublattice": "A", "the_guest_lies": "in the site", "formation_energy_eV": {"rev-vdW-DF2": 2.03, "RPBE": 2.17, "BEEF-vdW": 2.16, "r²SCAN+rVV10": 2.23, "range": "0.20 eV, 9% of their mean size", "signs": "agree"}, "in_rev-vdW-DF2": {"move_off_the_site_Å": 0.15, "height_over_the_clean_face's_outermost_atoms_Å": -5.1, "nearest_neighbours_Å": {"Si": [2.71, 2.71, 2.94, 2.98, 3.12], "Ti": [3.01, 3.01, 3.14, 3.15, 3.15, 3.15, 3.15, 3.15, 3.21, 3.21]}, "bader_charge_e": -0.33, "largest_move_of_a_film_atom_Å": 0.31, "it_and_its_neighbours_Å": "Sn 0.00 0.00 -5.10; Si -0.21 -2.70 -5.06; Si -0.21 2.71 -5.06; Si 2.94 0.00 -5.16; Si 1.26 0.00 -7.80; Ti -2.56 -1.58 -5.11; Ti -2.56 1.58 -5.11; Si 1.33 0.00 -2.29; Ti -0.76 -1.61 -7.69; Ti -0.76 1.61 -7.69; Ti -0.75 1.59 -2.49; Ti -0.75 -1.59 -2.49; Ti 2.02 2.05 -3.80; Ti 2.02 -2.05 -3.80; Ti 2.02 -2.12 -6.40; Ti 2.02 2.12 -6.40"}}], "doubts": ["Some of these results are doubtful; see the notes after them."], "notes_on_the_results": {"doubts": ["The state at 1.1 Å isn't the lowest that was found. A structure with one of the film's atoms moved by over 1.5 Å lies 1.58 eV lower, in rev-vdW-DF2 on the structures' mesh, and such structures weren't sought for themselves."]}, "run_times": ["rev-vdW-DF2 single points on a crystal at several volumes in VASP, 3 runs (2 to 16 atoms): 444 to 1,258 s each on 16 vCPUs (AMD EPYC, Intel Xeon).", "RPBE single points on a crystal at several volumes in VASP, 3 runs (2 to 16 atoms): 39 to 595 s each on 16 vCPUs (AMD EPYC, Intel Xeon).", "BEEF-vdW single points on a crystal at several volumes in VASP, 3 runs (2 to 16 atoms): 406 to 1,285 s each on 16 vCPUs (AMD EPYC, Intel Xeon).", "r²SCAN+rVV10 single points on a crystal at several volumes in VASP, 3 runs (2 to 16 atoms): 160 to 1,272 s each on 16 vCPUs (AMD EPYC, Intel Xeon).", "a search with the learned potential PET-MAD, 5 runs (46 atoms): 36 to 71 s each on 16 vCPUs (AMD EPYC, Intel Xeon).", "rev-vdW-DF2 relaxation of a slab in VASP, with the learned potential PET-MAD choosing the steps, 7 runs (46 atoms): 838 to 1,763 s each on 16 vCPUs (AMD EPYC, Intel Xeon).", "rev-vdW-DF2 single point on a slab in VASP, with Bader's charges by critic2, 5 runs (46 atoms): 1,152 to 3,527 s each on 16 vCPUs (AMD EPYC, Intel Xeon).", "RPBE, BEEF-vdW and r²SCAN+rVV10 single points on a slab in VASP, 5 runs (46 atoms): 3,816 to 8,267 s each on 16 vCPUs (AMD EPYC, Intel Xeon).", "rev-vdW-DF2 test for spin in VASP, 5 runs (46 atoms): 5,688 to 8,139 s each on 16 vCPUs (AMD EPYC, Intel Xeon)."]}